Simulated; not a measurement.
{"formula": "LaYIn4", "space_group": "Imm2", "property": "electric field gradients and quadrupole couplings", "method": {"name": "r²SCAN", "program": "dft", "known_error": "In our tests on 74 crystals, none a known magnet or with a U, 83 quadrupole couplings lay typically 10% from the measured ones, but small ones can be far off, and in four salts with nearly degenerate d orbitals Fe's Mössbauer splittings were mostly 1.6 to 3 times too large."}, "notes": ["The gradients are for atoms at rest. Vzz is the tensor's principal value of largest size. A coupling is the size of eQVzz/h, for the isotope's tabulated quadrupole moment Q (Stone, IAEA, INDC(NDS)-0833, 2021). A site's number counts its element's sites in the structure's order.", "Spin–orbit coupling is left out, which can move the gradients at and beside In. In our tests it moved some heavy elements' by next to nothing, and Bi's in Bi₂Se₃ by over half.", "The gradients are those of the magnetic state, whose order, uneven filling of the orbitals or slight distortion can give a site a gradient or an asymmetry that the structure's symmetry forbids. Where it makes a site's atoms differ, the largest is given. An NQR line leaves out the hyperfine field of that order, which would split it."], "caution": "Some of these results are doubtful; see the notes after them.", "structure": {"cell": {"a": 4.713, "b": 7.548, "c": 9.15}, "sites": [["La", "2a", 0, 0, 0], ["Y", "2b", 0, 0.5, 0.1226], ["In", "4d", 0, 0.1975, 0.397], ["In", "4d", 0, 0.294, 0.7135]], "relaxed_in": "r²SCAN", "starting_structure": "a calculated one from the Alexandria database"}, "values": {"sites": {"La": {"Vzz_1e21_V_per_m2": 1.23, "asymmetry": 0.62, "isotope": "139La", "quadrupole_coupling_size_MHz": 6.12, "highest_NQR_line_MHz": 1.26}, "Y": {"Vzz_1e21_V_per_m2": -1.63, "asymmetry": 0.43}, "In1": {"Vzz_1e21_V_per_m2": 5.89, "asymmetry": 0.28, "Vzz_axis": "at 60° to its shortest bond (to In)", "isotope": "115In", "quadrupole_coupling_size_MHz": 110, "highest_NQR_line_MHz": 18.2}, "In2": {"Vzz_1e21_V_per_m2": 9.1, "asymmetry": 0.21, "Vzz_axis": "at 62° to its shortest bond (to In)", "isotope": "115In", "quadrupole_coupling_size_MHz": 170, "highest_NQR_line_MHz": 28.2}}}, "ground_state": {"method": "r²SCAN", "program": "dft", "energy_above_hull_meV_per_atom": 28, "magnetic_order": "ferromagnetic", "kind_of_order_is_decided_in_this_method": false}, "notes_on_the_results": {"notes": ["By Löwdin's projections, In1's p orbital along the axis of Vzz holds 0.69 electrons, and the two across it 0.78 each on average; In2's p orbital along the axis of Vzz holds 0.66 electrons, and the two across it 0.77 each on average. These counts move charge from anions to cations, so they compare only between sites with like neighbours, and to about 0.03 electron. In our tests an imbalance of under 0.2 electron followed the gradient poorly.", "At La and Y, a coarser mesh of k-points may change the gradient by up to a quarter, or by 0.04 × 10²¹ V/m² where it is small.", "The remaining notes are on the crystal's structure and ground state.", "The magnetic order is undecided, since the lowest states are too close to rank with confidence. DFT often gives a metal weak moments that the real one lacks, so this one's may not be real."]}, "run_times": {"this_property": ["r²SCAN single point with electric field gradients, 2 runs (6 atoms, spin-polarised): 75 s (1,215 k-points) and 2.2 min (2,592 k-points) on 16 vCPUs (AMD EPYC).", "r²SCAN single point (6 atoms, 576 k-points, spin-polarised): 40 s on 16 vCPUs (AMD EPYC).", "Together these used 66 vCPU-minutes."]}}